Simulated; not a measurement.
{"formula": "K3OI", "space_group": "Pm-3m", "property": "point defect", "of": {"defect": "Tm on K's site"}, "method": {"name": "HSE06 supercell at one k-point, with the atoms held where r²SCAN+rVV10 left them after a search in PBEsol, and corrected for its size, with the 4f electrons of Tm held in the core, as many as Tm³⁺ has", "program": "VASP 6.6.1, with our DFT code for the band gap and the permittivities, and pydefect 0.10.1 for the correction", "known_error": "This sort of defect wasn't checked systematically, but donors' levels deeper than 0.1 eV were 0.3 eV from measured ones on average, and anion vacancies' 0.5 eV; any level at which the 4f shell of Tm gains or loses an electron is missing, and so is any charge that needs one."}, "notes": ["Charges from +2 to 0 were calculated, in a supercell of 50 atoms whose images lie 11.7 Å apart. There, at one mean-value k-point, away from Γ, VASP relaxed ten defect structures with PBEsol, and then, with r²SCAN+rVV10, the best at each charge that the defect held. A relaxation stops, often at its first step in the second functional, once it is predicted to gain under 4 meV more in the first or 8 meV in the second, and that gain is counted. One that runs out of steps may have up to 50 meV left. The size correction (after Kumagai and Oba) uses a static permittivity of 7.8.", "VASP then ran HSE06 on three of the defect's structures and on the perfect cell, with the atoms held. Those are the states that were stable in r²SCAN or might become so, and the hybrid hasn't tested any other charge. The valence-band top is the perfect cell's highest level, moved by r²SCAN's step from its k-point to the true top, and the gap of 2.4 eV is HSE06's by our DFT code. These values leave out spin–orbit coupling, which hardly changes the ground state's gap.", "Only the nearest neighbours are listed, so longer bonds may be left out.", "The remaining notes are on the crystal's structure and ground state.", "The gap in r²SCAN+rVV10 is typically 20 to 30% too narrow, by our tests."], "caution": "Some of these results are doubtful; see the notes after them.", "values": {"host_band_gap_eV": 2.37, "stable_charges": [2, 1, 0], "further_charges_may_be_stable": true, "transition_levels": [{"charges": "+2/+1", "above_valence_band_eV": 1.52, "below_conduction_band_eV": 0.85}, {"charges": "+1/0", "above_valence_band_eV": 1.78, "below_conduction_band_eV": 0.6}]}, "structure": {"cell": {"a": 5.25}, "sites": [["K", "3c", 0, 0.5, 0.5], ["O", "1b", 0.5, 0.5, 0.5], ["I", "1a", 0, 0, 0]], "relaxed_in": "r²SCAN+rVV10", "starting_structure": "a measured one from the Crystallography Open Database"}, "ground_state": {"method": "r²SCAN+rVV10", "program": "our DFT code", "energy_above_hull_meV_per_atom": 0, "magnetic_order": "none"}, "notes_on_the_results": {"notes": ["As the Fermi level rises through the gap, the defect's charge goes from +2 to +1, then 0. (+2/+1) lies 1.52 eV above the valence-band top and 0.85 eV below the conduction-band bottom. (+1/0) lies 1.78 eV above the valence-band top and 0.60 eV below the conduction-band bottom. No negative state was found to be stable in the gap.", "Counting from the valence-band top, the study from r²SCAN+rVV10's energies, in the same gap, has (+2/+1) at 1.55 eV; (+1/0) at 1.84 eV.", "At a charge of +2, it has 2 O at 2.06 Å, where K had 2 O at 2.62 Å. At a charge of +1, with one unpaired electron and 64% of the atoms' spin on one Tm, it has 2 O at 2.07 Å, where K had 2 O at 2.62 Å. At a charge of 0, it has 2 O at 2.09 Å, where K had 2 O at 2.62 Å.", "The 4f electrons of Tm are held in the core, so any band edge, level or trapping that they would bring is left out. No run was made at a negative charge, since the search stops where PBEsol shows no level of the defect's own for more electrons, so such a state isn't ruled out.", "The remaining notes are on the crystal's structure and ground state.", "Learned potentials relaxed some other structures of this formula and put them higher, and DFT didn't calculate them, so one may still be lower."]}, "run_times": {"this_property": ["Our DFT code, r²SCAN single point, 2 runs (5 atoms): 5 s (54 k-points) and 5 s (256 k-points) on 4 vCPUs (AMD EPYC).", "Our DFT code, r²SCAN single point with band energies, 2 runs (5 atoms, 54 k-points): 5 s (bands at 2 k-points) and 7 s (bands at 36 k-points) on 4 vCPUs (AMD EPYC).", "Our DFT code, HSE06 single point (5 atoms, 54 k-points): 9 s on 16 vCPUs (AMD EPYC).", "Our DFT code, r²SCAN single point with band energies (5 atoms, 128 k-points, bands at 4 k-points): 6 s on 4 vCPUs (AMD EPYC).", "Our DFT code, r²SCAN DFPT Γ-point phonons, permittivity and Born charges with their ground state (5 atoms, 5×5×5 k-mesh, further k-points of its own for the field's response): 32 s on 4 vCPUs (AMD EPYC).", "pydefect, finite-size charge corrections, 10 runs: 1 to 3 s each on 4 vCPUs (AMD EPYC), summing to 22 s.", "Its runs, timed or not, include those on the perfect crystal, and the semilocal search for the defect's structures."]}}